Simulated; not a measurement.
{"formula": "Mg3Rh2AuIn3", "space_group": "P-62m", "property": "Bader charges", "method": {"name": "r²SCAN, with Bader's analysis of the density", "program": "our DFT code", "known_error": "In our tests on over 100 crystals, our DFT code's and VASP's mean charges of an element differed by 0.01 e in the median, and by about 0.3 e at most, in perchlorates, where our DFT code's match a calculation with all the electrons."}, "notes": ["A Bader charge is not an oxidation state: in a salt it's usually smaller, and in an alloy it also counts how the atoms share the space.", "Our own script averages the atoms' charges, and gives any maximum of the density on a bond between two like atoms of a non-metal or metalloid to those atoms.", "Electrons between the atoms, as in an electride, count as an atom's unless the density has a maximum there.", "The values leave out spin–orbit coupling."], "structure": {"cell": {"a": 7.624, "c": 3.228}, "sites": [["Mg", "3f", 0.2853, 0, 0], ["Rh", "2c", "1/3", "2/3", 0], ["Au", "1b", 0, 0, 0.5], ["In", "3g", 0.6133, 0, 0.5]], "relaxed_in": "r²SCAN", "starting_structure": "a calculated one from the Alexandria database"}, "values": {"mean_charges_e": {"Mg": 1.57, "Rh": -1.34, "Au": -2.08, "In": 0.02}, "mean_basin_volumes_Å3": {"Mg": 6.0, "Rh": 24.3, "Au": 30.9, "In": 21.7}}, "ground_state": {"method": "r²SCAN", "program": "our DFT code", "energy_above_hull_meV_per_atom": 58, "magnetic_order": "none"}, "run_times": {"this_property": ["Our DFT code, r²SCAN single point with Bader charges (9 atoms, 735 k-points): 34 s on 4 vCPUs (AMD EPYC)."]}}